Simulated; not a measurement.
{"formula": "Rh2IrSe6", "space_group": "C2/m", "property": "plasma frequency and Fermi velocity", "method": {"name": "r²SCAN", "program": "The DFT code and BoltzTraP2 26.3.1", "known_error": "In our tests on 28 metals, its plasma frequencies missed the measured ones by 13% in the median and were mostly too high, most of all in the magnets Fe and FeSn, at 1.7 and 2.6 times the measured."}, "notes": ["BoltzTraP2 interpolated the bands from 319 irreducible k-points. The sums over the Fermi surface are at 300 K, without spin–orbit coupling. The plasma frequency is Drude's, unscreened. All electrons are taken to have one mean free path λ, which isn't calculated. Correlations that make electrons heavier are left out."], "values": {"plasma_frequency_eV": 1.93, "rms_fermi_velocity_1e5_m_per_s": 3.66, "resistivity_times_mean_free_path_1e-16_ohm_m2": 51.1, "lowest_plasma_frequency_eV": 1.16, "highest_plasma_frequency_eV": 2.36, "resistivity_times_mean_free_path_along_best_axis_1e-16_ohm_m2": 34.7, "resistivity_times_mean_free_path_along_worst_axis_1e-16_ohm_m2": 120}, "structure": {"cell": {"a": 18.651, "b": 3.736, "c": 4.992, "beta": 90.01}, "sites": [["Rh", "4i", 0.3405, 0, 0.4885], ["Ir", "2a", 0, 0, 0], ["Se", "4i", 0.1225, 0, 0.801], ["Se", "4i", 0.2184, 0, 0.2616], ["Se", "4i", 0.4577, 0, 0.7103]], "relaxed_in": "r²SCAN", "starting_structure": "a calculated one from the Open Quantum Materials Database"}, "ground_state": {"method": "r²SCAN", "program": "dft", "energy_above_hull_meV_per_atom": 13, "magnetic_order": "none"}, "notes_on_the_results": {"notes": ["The plasma frequency is 2.36 eV along b, 2.07 at 37° from the normal to the ab plane and 1.16 at 22° from [10−1], with a root mean square of 1.93. On their own k-mesh, these sums have 0.21 states per eV and atom at the Fermi level.", "The resistivity times λ is 34.7 × 10⁻¹⁶ Ω m² along b, 46.3 at 35° from the normal to the ab plane and 120 at 20° from [10−1], with a harmonic mean of 51.1."]}, "run_times": {"this_property": ["r²SCAN single point with band energies, 3 runs (9 atoms, 288 k-points): from 10 s (bands at 319 k-points) to 21 s (bands at 320 k-points) on 16 vCPUs (AMD EPYC), summing to 42 s.", "BoltzTraP2, band interpolation and Boltzmann transport, 2 runs (9 atoms, 2 bands): 3 s (128 irreducible k-points) and 3 s (319 irreducible k-points) on 4 vCPUs (AMD EPYC).", "Together these used 12 vCPU-minutes."]}}